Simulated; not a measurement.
{"formula": "TiSn2O4", "space_group": "P4_2/mbc", "property": "vacancy", "of": {"defect": "Sn vacancy", "charge": 0}, "method": {"name": "r²SCAN supercell, relaxed in a fixed cell", "program": "dft", "known_error": "In 25 pure metals the vacancy's energy was 0.3 eV from the measured one on average and up to 1.1 eV off, and five vacancies other than O's in compounds with a gap were 0.2 to 1.1 eV too low; no alloy or metallic compound was checked, and of magnetic compounds only two oxides, whose O vacancies were 0.3 and 0.9 eV too high."}, "notes": ["It is in a supercell of 84 atoms that repeats every 10.4 Å.", "Only the neutral defect was calculated, though in a crystal with a gap a charged one may cost less.", "The values leave out spin–orbit coupling.", "The remaining notes are on the crystal's structure and ground state.", "The gap in r²SCAN is typically 20 to 30% too narrow, by our tests."], "caution": "Some of these results are doubtful; see the notes after them.", "structure": {"cell": {"a": 8.535, "c": 5.922}, "sites": [["Ti", "4d", 0, 0.5, 0.25], ["Sn", "8h", 0.148, 0.1633, 0], ["O", "8g", 0.3366, 0.8366, 0.25], ["O", "8h", 0.0979, 0.6191, 0]], "relaxed_in": "r²SCAN", "starting_structure": "a calculated one from the Materials Project"}, "values": {"formation_energy_with_its_atom_put_in_its_element_eV": 2.91, "the_same_with_no_atom_moved_eV": 4.63, "element_as": "grey Sn (space group Fd-3m)", "change_of_net_moment_muB": null}, "ground_state": {"method": "r²SCAN", "program": "dft", "energy_above_hull_meV_per_atom": 23, "magnetic_order": "none"}, "notes_on_the_results": {"notes": ["Relaxing moves the nearest atoms: 3 O by 0.09 Å outwards on average.", "It has a moment of 0.99 μB. This cell's electrons don't divide between the spins in whole numbers, as a lone defect's would, so its moment is unsure. The crystal's gap in r²SCAN is 1.23 eV, and the vacancy leaves 2.0 holes in the valence band or near it. Electrons or holes crowd the band of so small a cell, and an estimate of that, 0.02 eV, has been taken off the energy.", "Many real oxides, nitrides and halides trap a hole on one or two anions beside a cation's vacancy, and a functional without exact exchange tends to spread it. So such a vacancy's empty levels may lie much deeper in the gap, and nothing here shows that it is a shallow acceptor.", "A learned potential (PET-OMat) gave DFT its first guess, and found no other low minimum by pushing the atoms around this vacancy. Two further starting structures for DFT had a new bond between two of the vacancy's anions. Those gave no clearly lower form.", "The crystal lies above a mixture that has elemental Sn, so Sn's chemical potential in it may be above the element's, which would raise the energy by as much."]}, "run_times": {"this_property": ["The learned potential PET-OMat, relaxations of a supercell with a vacancy (83 atoms, 1 defect position): 93 s on 16 vCPUs (AMD EPYC).", "r²SCAN relaxation in a fixed cell, 7 runs (9 k-points): from 70 s (84 atoms, 6 steps) to 2.5 min (83 atoms, spin-polarised, 6 steps) on 16 vCPUs (AMD EPYC), summing to 13 min.", "r²SCAN single point, 8 runs (83 atoms, spin-polarised): from 65 s (9 k-points) to 3.4 min (16 k-points) on 16 vCPUs (AMD EPYC), summing to 14 min.", "r²SCAN single point, 2 runs (28 atoms): 17 s (27 k-points) and 24 s (48 k-points) on 4 vCPUs (AMD EPYC).", "Together these used 7.7 vCPU-hours.", "Its runs, timed or not, include those on the perfect crystal, but not any shared ones behind its element's energy."]}}